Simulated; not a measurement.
{"formula": "Hf3As2", "space_group": "Pnma", "property": "relaxed structure and formation energy", "method": {"name": "r²SCAN", "program": "dft", "known_error": "On compounds other than oxides and halides in our tests, it missed measured formation enthalpies by 0.06 eV per atom and volumes by 1.6% on average. Its competing phases and elements may have used any of our builds. Put on one zero, their energies agreed within 0.13 meV per atom in nine of ten, but about one magnetic run in fifty ended in another state."}, "notes": ["A learned potential took the relaxation's first steps, and DFT finished it. No distortion of lower symmetry was looked for, except any that an order of spins or orbitals brings, so the crystal may be unstable against one.", "The values with spin–orbit coupling rest on a further run, with no atom moved. All the others leave it out.", "The hull is built from a list of measured and predicted phases of these elements, in the same method. Most of those were relaxed by a learned potential and then loosely by DFT, which in a few left the potential's cell as it was.", "In our tests the cohesive energies of 22 transition metals missed by 0.4 eV per atom on average, and a compound carries its elements' errors in proportion.", "The states at the Fermi level are averaged over about 0.1 eV.", "A label such as Hf1 counts that element's sites, in the structure's order.", "The formation energy is relative to hcp Hf and black As (not its usual form).", "Our list of phases has no other structure of this formula, so none was compared."], "values": {"formation_energy_eV_per_atom": -1.021, "energy_above_hull_meV_per_atom": 0, "cohesive_energy_eV_per_atom": 5.99, "band_gap_eV": 0.0, "states_at_fermi_level_per_eV_per_atom": 0.4, "unenhanced_sommerfeld_coefficient_mJ_per_K2_per_mol_of_atoms": 0.95, "density_g_per_cm3": 11.75, "volume_Å3_per_atom": 19.37, "magnetic_order": "none", "formation_energy_with_spin_orbit_eV_per_atom": -1.024, "band_gap_with_spin_orbit_eV": 0.0, "states_at_fermi_level_with_spin_orbit_per_eV_per_atom": 0.42, "dimensions_of_bonding": 3, "is_polar": false, "nearest_neighbours_Å": {"Hf–As": 2.67}, "neighbours": {"Hf1": "5 As (2 at 2.71, 2 at 2.72 and 1 at 2.80 Å) and 11 Hf at 3.26 to 3.76 Å", "Hf2": "5 As at 2.70 to 3.12 Å and 10 Hf at 3.06 to 3.76 Å", "Hf3": "5 As (1 at 2.67, 2 at 2.70 and 2 at 2.71 Å) and 9 Hf at 3.06 to 3.67 Å", "As1": "8 Hf at 2.71 to 3.12 Å", "As2": "7 Hf at 2.67 to 2.84 Å"}, "lowest_mixture_of_other_formulas": [{"formula": "Hf5As3", "space_group": "Pnma", "share_of_atoms": 0.8, "formation_energy_eV_per_atom": -0.971, "structure_is_from": "the Materials Project"}, {"formula": "HfAs", "space_group": "P6_3/mmc", "share_of_atoms": 0.2, "formation_energy_eV_per_atom": -1.151, "structure_is_from": "the Materials Project"}], "energy_above_that_mixture_meV_per_atom": -13}, "structure": {"cell": {"a": 10.502, "b": 3.669, "c": 10.051}, "sites": [["Hf", "4c", 0.0438, 0.25, 0.1257], ["Hf", "4c", 0.2133, 0.25, 0.7958], ["Hf", "4c", 0.3725, 0.25, 0.0694], ["As", "4c", 0.3061, 0.25, 0.5012], ["As", "4c", 0.4687, 0.25, 0.8237]], "relaxed_in": "r²SCAN", "before_relaxation": {"source": "a calculated one from the Materials Project", "space_group": "Pnma", "cell": {"a": 10.491, "b": 3.66, "c": 10.046}, "sites": [["Hf", "4c", 0.0437, 0.25, 0.1255], ["Hf", "4c", 0.2128, 0.25, 0.7962], ["Hf", "4c", 0.3727, 0.25, 0.0693], ["As", "4c", 0.3061, 0.25, 0.5013], ["As", "4c", 0.4682, 0.25, 0.8236]]}}, "notes_on_the_results": {"notes": ["Through its 5 As, Hf1 shares edges with 11 Hf, and corners with 11 Hf (Hf–As–Hf 131 to 146°). Through its 5 As, Hf2 shares a face with 1 Hf, edges with 7 Hf, and corners with 16 Hf (Hf–As–Hf 83 to 149°). Through its 5 As, Hf3 shares a face with 1 Hf, edges with 8 Hf, and corners with 13 Hf (Hf–As–Hf 126 to 141°).", "The relaxed crystal is itself among the listed phases, one from the Materials Project, and the Materials Project or the COD lists a sample in its space group.", "No lower state came from starting with parallel or opposed spins."]}, "run_times": {"relaxation_and_ground_state": ["r²SCAN single point, 2 runs (20 atoms): 29 s (90 k-points, light settings) and 64 s (32 k-points, spin-polarised) on 4 vCPUs (AMD EPYC).", "r²SCAN single point, 9 runs (20 atoms): from 14 s to 38 s (both of those: 90 k-points, spin-polarised, light settings) on 16 vCPUs (AMD EPYC), summing to 3.9 min.", "r²SCAN relaxation (20 atoms, 108 k-points, 6 steps): 42 s on 16 vCPUs (AMD EPYC).", "r²SCAN single point with band energies (20 atoms, 126 k-points, bands at 138 k-points): 55 s on 16 vCPUs (AMD EPYC).", "r²SCAN single point with density of states (20 atoms, 48 k-points, 384-point k-mesh for the density of states): 38 s on 16 vCPUs (AMD EPYC).", "r²SCAN+SOC single point with density of states (20 atoms, 48 k-points, 384-point k-mesh for the density of states): 1.8 min on 16 vCPUs (AMD EPYC).", "Together these used 2.2 vCPU-hours."]}}